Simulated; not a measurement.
{"formula": "BaFe4Ti2O11", "space_group": "C2/c", "property": "Bader charges", "method": {"name": "r²SCAN+U (U = 2.5 eV on Fe and 1.4 eV on Ti), with Bader's analysis of the density", "program": "our DFT code", "known_error": "In our tests on over 100 crystals, our DFT code's and VASP's mean charges of an element differed by 0.01 e in the median, and by about 0.3 e at most, in perchlorates, where our DFT code's match a calculation with all the electrons."}, "notes": ["Sites are numbered by element in the order of the structure's list, and are given only where an element's atoms differ by 0.05 e or more.", "A Bader charge is not an oxidation state: in a salt it's usually smaller, and in an alloy it also counts how the atoms share the space.", "Our own script averages the atoms' charges, and gives any maximum of the density on a bond between two like atoms of a non-metal or metalloid to those atoms.", "The remaining notes are on the crystal's structure and ground state.", "In our tests on oxides, the gap in r²SCAN with a U missed measured ones by 0.5 eV on average, and was about as often too wide as too narrow.", "r²SCAN+U can choose the wrong magnetic order, or give one to a crystal that really has none."], "values": {"mean_charges_e": {"Ba": 1.6, "Fe": 1.92, "Ti": 2.33, "O": -1.27}, "charges_of_unlike_sites_e": {"Ti1": 2.38, "Ti2": 2.29}, "mean_basin_volumes_Å3": {"Ba": 21.1, "Fe": 7.7, "Ti": 7.2, "O": 12.2}}, "structure": {"cell": {"a": 5.91, "b": 10.23, "c": 13.242, "beta": 90.33}, "sites": [["Ba", "4e", 0, 0.8341, 0.25], ["Fe", "4a", 0, 0, 0], ["Fe", "4c", 0.25, 0.25, 0], ["Fe", "8f", 0.0055, 0.4987, 0.1401], ["Ti", "4d", 0.25, 0.25, 0.5], ["Ti", "4e", 0, 0.1674, 0.25], ["O", "4e", 0, 0.3467, 0.25], ["O", "8f", 0.0081, 0.1698, 0.4117], ["O", "8f", 0.0064, 0.3257, 0.5798], ["O", "8f", 0.2332, 0.4221, 0.7513], ["O", "8f", 0.241, 0.086, 0.9205], ["O", "8f", 0.2422, 0.0897, 0.5795]], "relaxed_in": "r²SCAN+U (U = 2.5 eV on Fe and 1.4 eV on Ti)", "starting_structure": "a calculated one from the Materials Project"}, "ground_state": {"method": "r²SCAN+U", "program": "our DFT code", "energy_above_hull_meV_per_atom": 34, "magnetic_order": "ferrimagnetic"}, "notes_on_the_results": {"notes": ["The remaining notes are on the crystal's structure and ground state.", "Its opposed Fe moments are equal, as in an antiferromagnet, and it counts as ferrimagnetic only because no symmetry relates their sites."]}, "run_times": {"this_property": ["Our DFT code, r²SCAN+U single point with Bader charges (36 atoms, 120 k-points, spin-polarised): 1.9 min on 16 vCPUs (Intel Xeon)."]}}